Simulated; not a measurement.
{"formula": "K2ThSe3", "space_group": "C2/m", "property": "spin–orbit splittings at the band edges", "method": {"name": "r²SCAN with spin–orbit coupling", "program": "dft", "known_error": "In our tests on 11 semiconductors with no atom heavier than tellurium, r²SCAN's split-off energies were typically 5% under the measured ones (in Carrier and Wei, arXiv:cond-mat/0403409), while its gaps are usually too narrow, and its spin splittings have had only one test against measurement (Sakano et al., arXiv:1205.3005)."}, "notes": ["The bands, and so the gap, were made self-consistent with spin–orbit coupling, with no atom moved.", "The crystal has an inversion, which with time reversal keeps every level twofold, so no band's spins are split.", "Coordinates of k are in the reciprocal axes of the conventional cell.", "The remaining notes are on the crystal's structure and ground state.", "The gap in r²SCAN+rVV10 is typically 20 to 30% too narrow, by our tests."], "structure": {"cell": {"a": 7.654, "b": 13.24, "c": 7.952, "beta": 108.81}, "sites": [["K", "2a", 0, 0, 0], ["K", "2d", 0, 0.5, 0.5], ["K", "4g", 0, 0.3445, 0], ["Th", "4h", 0, 0.1679, 0.5], ["Se", "4i", 0.2073, 0, 0.714], ["Se", "8j", 0.2435, 0.183, 0.2824]], "relaxed_in": "r²SCAN+rVV10", "starting_structure": "a calculated one from the Alexandria database"}, "values": {"r²SCAN_gap_without_the_coupling_eV": 3.05, "r²SCAN_gap_with_the_coupling_eV": 2.96, "valence_top_at": "Γ", "conduction_bottom_at": "zone-boundary point k = (0, 1, 0)", "valence_spin_splitting_meV": 0, "valence_spin_splitting_coefficient_α_eV_Å": 0, "conduction_spin_splitting_meV": 0, "conduction_spin_splitting_coefficient_α_eV_Å": 0}, "ground_state": {"method": "r²SCAN+rVV10", "program": "dft", "energy_above_hull_meV_per_atom": 0, "magnetic_order": "none"}, "notes_on_the_results": {"notes": ["Without the coupling, neither edge is a threefold level that lies clear of the other bands, so no split-off energy is given."]}, "run_times": {"this_property": ["r²SCAN single point, 2 runs (12 atoms): 20 s (3×3×3 k-mesh) and 43 s (96 k-points) on 4 vCPUs (Intel Xeon).", "r²SCAN single point with band energies, 2 runs (12 atoms, 3×3×3 k-mesh): 8 s (bands at 43 k-points) and 10 s (bands at 72 k-points) on 16 vCPUs (AMD EPYC).", "r²SCAN single point with band energies (12 atoms, 3×3×3 k-mesh, bands at 11 k-points): 25 s on 4 vCPUs (Intel Xeon).", "r²SCAN+SOC single point with band energies (12 atoms, 3×3×3 k-mesh, with a search for the band edges over many further k-points): 12 s on 16 vCPUs (AMD EPYC).", "Together these used 14 vCPU-minutes."]}}